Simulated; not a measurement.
{"formula": "NaBH4", "space_group": "P4_2/nmc", "property": "the elastic constants, and the bulk, shear and Young's moduli, in a hybrid", "method": {"name": "small strains in a hybrid, starting from the crystal as relaxed in PBE0", "program": "dft", "run_in": "PBE0", "as_run": ["The DFT code strained the relaxed crystal in PBE0. Its stresses are corrected for a coarse k-mesh by runs of r²SCAN."], "by_quantity": ["elastic constant C₁₁, elastic constant C₁₂, elastic constant C₁₃, elastic constant C₃₃, elastic constant C₄₄, elastic constant C₆₆: PBE0; in the model cell's axes, which needn't be the real crystal's"], "in_general": "The crystal is strained slightly along each independent direction, in the hybrid that relaxed it and its own magnetic order. Each cell's atoms are relaxed on a coarse k-mesh, and r²SCAN's change of stress on a fine one corrects for that, except in a magnetic or correlated insulator, or where a strain nearly closes r²SCAN's gap. The moduli are Hill's means at 0 K. The DFT code relaxes the crystal and each strained cell's atoms, and gives the stresses. Our own scripts combine them and fit the constants.", "caveats": ["At room temperature it is cubic, with its BH₄ ions oriented at random. This is the ordered tetragonal form that it takes when cold."]}, "notes": ["The DFT code strained the relaxed crystal in PBE0. Its stresses are corrected for a coarse k-mesh by runs of r²SCAN."], "structure": {"origin_choice": 2, "cell": {"a": 4.333, "c": 5.836}, "sites": [["Na", "2a", 0.75, 0.25, 0.75], ["B", "2b", 0.75, 0.25, 0.25], ["H", "8g", 0.25, 0.5192, 0.6301]], "relaxed_in": "PBE0", "starting_structure": "a calculated one from the Materials Project"}, "values": {"bulk_modulus_in_GPa": 20, "shear_modulus_in_GPa": 10, "Young's_modulus_in_GPa": 27}, "notes_on_the_results": {"notes": ["Elastic constants in GPa (atoms relaxed under strains of about 1%, x along a and y in the plane of a and b): C₁₁ = 38.8, C₁₂ = 6.4, C₁₃ = 12.4, C₃₃ = 42.6, C₄₄ = 9.6, C₆₆ = 6.3.", "A polycrystal, by Hill's mean: bulk modulus 20.2 GPa, shear modulus 10.5 GPa, Young's modulus 26.8 GPa, Poisson's ratio 0.28.", "Held at PBE0's lattice and not its own, and with its atoms relaxed, r²SCAN gives a bulk modulus of 19.9 GPa and a shear modulus of 11.1 GPa."]}, "run_times": {"this_calculation": ["r²SCAN relaxation in a fixed cell for the elastic constants (12 atoms, 245 k-points, 3 steps): 6 s on 4 vCPUs (AMD EPYC).", "r²SCAN relaxation in a fixed cell for the elastic constants, 4 runs (12 atoms, 245 k-points): from 7 s (3 steps) to 11 s (5 steps) on 16 vCPUs (Intel Xeon), summing to 36 s.", "PBE0 relaxation in a fixed cell for the elastic constants, 4 runs (12 atoms, 32 k-points, 3 steps): 9 to 13 s each on 16 vCPUs (Intel Xeon), summing to 44 s.", "r²SCAN single point for the elastic constants, 8 runs (12 atoms): from 6 s (32 k-points) to 10 s (245 k-points) on 4 vCPUs (AMD EPYC), summing to 59 s.", "Together these used 26 vCPU-minutes."]}}